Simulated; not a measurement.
{"material": "amorphous As₁₇Se₅₅Te₂₈", "family": "infrared chalcogenide glasses", "design": {"base": "Se", "second": "Te", "second_percent": 28, "third": "As", "third_percent": 17, "fourth": null, "fourth_percent": 0}, "nominal_atomic_percent": {"As": 17.0, "Se": 55.0, "Te": 28.0}, "method": "A learned potential (a NEP) made 4 melts of about 100 atoms at 1400 K. The DFT code then cooled them on r²SCAN+rVV10's own forces, from 1200 to 300 K at 14 K/ps under 0.3 GPa, at Γ, with large-core PAW datasets, a cutoff of 300 eV, a smearing of 0.15 eV, steps of 10 fs and a loose convergence of the electrons. It then relaxed the atoms and the volume at 0 K, with its usual datasets. The load was chosen to bring six trial glasses near their measured densities when a learned potential cooled them. So fast a quench leaves more disorder than a real glass has, and the composition may really crystallise or unmix. The DFT code calculated the cells in r²SCAN+rVV10 at Γ, without spin. A cell counts as relaxed if no force is over 0.15 eV/Å. A learned potential proposes how the ions follow a strain or a field, and directions in which it slides are pinned. That can leave one cell's modulus a fifth too high. The moduli are Voigt's averages, an upper bound. Neighbours are counted within 0.4 Å of the sum of their covalent radii but not across four-membered rings, and their means are over the atoms. The mean bond length averages each kind of bond's median. The formation energy is from the elements' crystals, in the same build and at the same cutoff but on their own k-meshes, with no correction. The electrons' responses are plain r²SCAN's. ε∞ and the Born charges are by perturbation theory, on a shifted 2×2×2 mesh. The spectrum is the DFT code's, of independent electrons on a 2×2×2 mesh, with the empty bands raised by HSE06's shift. Tauc's line is fitted where α is 100,000 to 400,000 per cm. The index is at 1550 nm, from that spectrum alone. The index leaves out the defects' absorption, below the Tauc gap or under 0.25 eV in r²SCAN. From that cut up to the foot of the range of Tauc's fit, or to 0.2 eV above the cut if that is higher, ε₂ is capped by a curve of Tauc's form, (1 − cut/E)², which is scaled to meet the spectrum there, so that ε₂ falls to zero with no step. That shape is a choice. The index's standard error holds the cut and the cap still. A nearly gapless cell's index can be a fifth from the others'. In plain r²SCAN the mean gap of the cells is 1.05 eV at Γ, but 0.92 eV on the spectrum's mesh, so a gap at Γ can overstate a cell's band gap.", "check_against_measurements": "None of these values has been checked against measurements.", "density_g_per_cm3": {"mean": 4.742, "standard_error": 0.022, "cells": 4}, "youngs_modulus_gpa": null, "refractive_index": {"mean": 3.144, "standard_error": 0.048, "cells": 4}, "static_dielectric_constant": {"mean": 15.22, "standard_error": 1.087, "cells": 4}, "tauc_gap_ev": {"mean": 1.165, "standard_error": 0.044, "cells": 4}, "mean_coordination": {"mean": 2.235, "standard_error": 0.028, "cells": 4}, "mean_bond_length_angstrom": {"mean": 2.512, "standard_error": 0.006, "cells": 4}, "formation_energy_ev_per_atom": {"mean": 0.044, "standard_error": 0.003, "cells": 4}, "reuss_lower_bound_on_youngs_modulus_gpa": null, "neighbours": {"As": {"As": {"number": 0.118, "median_distance_angstrom": 2.508}, "Se": {"number": 2.382, "median_distance_angstrom": 2.42}, "Te": {"number": 0.515, "median_distance_angstrom": 2.646}}, "Se": {"As": {"number": 0.736, "median_distance_angstrom": 2.42}, "Se": {"number": 0.591, "median_distance_angstrom": 2.365}, "Te": {"number": 0.659, "median_distance_angstrom": 2.578}}, "Te": {"As": {"number": 0.312, "median_distance_angstrom": 2.646}, "Se": {"number": 1.295, "median_distance_angstrom": 2.578}, "Te": {"number": 0.643, "median_distance_angstrom": 2.796}}}, "spectrum": {"note": "Near and below the gap it includes the defect states that so fast a quench leaves. There one cell's transition can dominate, and so coarse a mesh can exaggerate it.", "photon_energy_ev": [0.2, 0.7, 1.2, 1.7, 2.2, 2.7, 3.2, 3.7, 4.2], "epsilon_2": [0.0, 0.0, 0.042, 3.295, 7.575, 10.312, 11.109, 10.436, 9.393]}, "each_cells_hse06_gap_between_levels_at_gamma_ev": [1.668, 1.432, 1.415, 1.337], "hse06_shift_of_the_spectrum_ev": 0.448, "each_cells_refractive_index": [3.005, 3.208, 3.215, 3.142], "notes_on_the_results": {"why_null": "Values of youngs_modulus_gpa and reuss_lower_bound_on_youngs_modulus_gpa that aren't known to be sound are left out.", "remarks": ["HSE06's highest filled and lowest empty levels at Γ may be a defect's.", "HSE06's shift is how much further apart it puts the six levels on each side of the gap, on average, than r²SCAN does.", "Tauc's line is fitted to the cells' mean r²SCAN spectrum of independent electrons, raised by HSE06's shift, where α is 100,000 to 400,000 cm⁻¹.", "The cells that have a spectrum have a mean density of 4.742 g/cm³.", "The index depends on the place and the shape of its cut. With a linear ramp from 0.2 eV below the cut to 0.2 eV above it, in place of the cap, it would be 3.143."]}, "run_times": ["melt and quench on a learned NEP in LAMMPS, and an anneal on PET-MAD-S 1.6, of which only 4 hot melts are used here, 6 runs (96 to 104 atoms): 1,053 to 1,174 s each on 4 vCPUs (AMD EPYC).", "r²SCAN+rVV10 dynamics in the DFT code, for one of a quench's four stages, 16 runs (96 to 104 atoms): 176 to 301 s each on one H100.", "r²SCAN+rVV10 relaxation, 4 runs (96 to 104 atoms): 573 to 909 s each on 8 vCPUs (Intel Xeon).", "r²SCAN optical spectrum and HSE06 levels in the DFT code, 4 runs (96 to 104 atoms): 170 to 584 s each on 16 vCPUs (AMD EPYC, Intel Xeon).", "r²SCAN+rVV10 elastic constants in the DFT code, with the ions' moves proposed by the learned potential PET-MAD-S 1.6, 4 runs (96 to 104 atoms): 195 to 774 s each on 16 vCPUs (AMD EPYC, Intel Xeon).", "r²SCAN response to a field in the DFT code, 4 runs (96 to 104 atoms): 20 to 23 s each on one H100.", "r²SCAN+rVV10 force constants in the DFT code, along moves proposed by the learned potential PET-MAD-S 1.6, 4 runs (96 to 104 atoms): 198 to 248 s each on 16 vCPUs (AMD EPYC, Intel Xeon)."]}